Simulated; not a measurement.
{"formula": "RbAuPo2", "space_group": "P4/mbm", "property": "spin–orbit splittings at the band edges", "method": {"name": "r²SCAN with spin–orbit coupling", "program": "dft", "known_error": "In our tests on 11 semiconductors with no atom heavier than tellurium, r²SCAN's split-off energies were typically 5% under the measured ones (in Carrier and Wei, arXiv:cond-mat/0403409), while its gaps are usually too narrow, and its spin splittings have had only one test against measurement (Sakano et al., arXiv:1205.3005)."}, "notes": ["The bands, and so the gap, were made self-consistent with spin–orbit coupling, with no atom moved.", "The remaining notes are on the crystal's structure and ground state.", "Nearly all the compounds of Po from which the hull is built are copies of like elements' compounds, so a missing competing phase is likelier than usual.", "Without spin–orbit coupling, the gap in r²SCAN+rVV10 of a compound of Pb, Bi or Po can be far wider than the real one, as it is in PbTe and Bi₂Te₃.", "With spin–orbit coupling a gap in r²SCAN+rVV10 is usually too narrow, so it needn't be nearer the real one than the gap without."], "structure": {"cell": {"a": 8.412, "c": 4.142}, "sites": [["Rb", "2a", 0, 0, 0], ["Au", "2d", 0, 0.5, 0], ["Po", "4h", 0.1541, 0.6541, 0.5]], "relaxed_in": "r²SCAN+rVV10", "starting_structure": "a guess, made by putting other elements into another crystal's structure, with its cell estimated from like compounds, by learned potentials and a fit to DFT's volumes"}, "values": {"r²SCAN_gap_without_the_coupling_eV": 0.64, "r²SCAN_gap_with_the_coupling_eV": 0.0}, "ground_state": {"method": "r²SCAN+rVV10", "program": "dft", "energy_above_hull_meV_per_atom": 42, "magnetic_order": "none"}, "notes_on_the_results": {"notes": ["With the coupling any gap is under 0.05 eV in this functional, so there are no band edges to tell of.", "The remaining notes are on the crystal's structure and ground state.", "Spin–orbit coupling takes the ground state's density of states at the Fermi level from 0.00 to 0.17 per eV per atom."]}, "run_times": {"this_property": ["r²SCAN single point, 2 runs (8 atoms): 7 s (32 k-points) and 19 s (160 k-points) on 4 vCPUs (Intel Xeon).", "r²SCAN single point with band energies, 3 runs (8 atoms, 72 k-points): from 12 s (bands at 11 k-points) to 31 s (bands at 74 k-points) on 4 vCPUs (Intel Xeon), summing to 62 s.", "r²SCAN+SOC single point with band energies (8 atoms, 72 k-points, with a search for the band edges over many further k-points): 5.7 min on 16 vCPUs (Intel Xeon).", "Together these used 96 vCPU-minutes."]}}